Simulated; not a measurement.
{"film": "fluorosilicate glass (SiOF) with 7% F", "guest": "Zn", "method": "Plane-wave PAW DFT in our DFT code, at Γ, in fixed periodic cells with one added atom of the guest. Many starts were proposed by a learned potential, and r²SCAN found every structure here, with a cutoff of 330 eV, coarse grids and a held total spin. Energies are single points at those structures, with a free spin and the program's search for lower electronic states, in r²SCAN, r²SCAN+rVV10 and PBEsol at 570 eV, and in HSE06 and DD-PBE0 at 510 eV. (The cutoffs are smooth, and the program's warnings quote their upper ends, 10% higher.) Another method may prefer another site, spin or path than r²SCAN's. DD-PBE0 is PBE0 with 1/ε∞ of exact exchange, here 0.48. A full shell with a wide gap was tested for a magnetic state only in r²SCAN. There is no spin–orbit coupling, and no thermal or zero-point term. A cell's highest filled and lowest empty Kohn–Sham levels are given where they lie at the guest, shifted for its images, which can put them outside the gap.", "cells": "The film is modelled by 5 periodic cells, with no surface, which were chosen from 12 for a low energy and a wide gap. Each was built from chosen groups, with no dangling bond, by Wooten, Winer and Weaire's bond switching on our own rough springs, at a chosen 2.1 g/cm³, so its chemistry is assumed, and a deposited film has more defects. The learned potential PET-MAD-S 1.6 then relaxed each, with or without a brief anneal, and kept whichever of 50 or more local disturbances lowered it, and r²SCAN+rVV10 relaxed it to zero stress. This record uses 3 of them.", "check_against_measurements": "We found no measured energy of solution or charge level to check these against. Ten ions' bonds in silica, two silicate glasses and As₂Se₃ were a mean of 3.7% from those in X-ray absorption, and mostly too long, which missed our mark of 3%. The measured ions have compensating charges nearby, which these lack, and six are in a glass of another composition.", "known_errors": "Cells scatter by a median 0.14 eV, and in 10 trials another seed's first search moved the stablest energy by a mean of 0.15 eV (each about 6% of a typical one), and at worst by 0.65 eV. In cells four times as large, 9 energies at charge +1 moved by a mean of 0.02 eV (about 1%), 16 at +2 by 0.10 eV (2%), and 10 at higher charges by 0.25 eV (5%), and at worst by 0.53 eV. About a tenth of charged sites have a potential that is centred away from the guest, and can be further off. VASP's r²SCAN, at the same structures, differed from 21 energies of solution by a mean of 0.04 eV (1.5%). A search twice as hard found a site over 0.1 eV lower for 16 of 81 charges, and ended that much higher for 3. Real films have rarer and deeper sites, and other defects, than a few small cells do, and their density may differ.", "film_alone": {"atoms_in_a_cell": {"Si": 36, "F": 8, "O": 68}, "density_g_per_cm3": 2.2, "r²SCAN_permittivity_at_Γ_as_a_median_of_three_cells": {"static": 3.58, "optical": 2.07}, "gap_at_Γ_eV": {"r²SCAN": 6.57, "r²SCAN+rVV10": 6.45, "PBEsol": 5.86, "HSE06": 7.68, "DD-PBE0": 10.86}}, "definitions": "An energy of solution is that of moving one atom from its own crystal (hcp Zn, relaxed in each semilocal method on a dense mesh), or from the vacuum, to the lowest site found in a cell. Any electrons go to or from the middle of that method's gap. A real contact sets another Fermi level, and each eV higher adds the charge × 1 eV, so a negative energy needn't mean that the metal dissolves. A charge is the whole cell's, and needn't be the guest's oxidation state. Its images are corrected by Kumagai and Oba's scheme. Charges from 0 to +2 were tried. A learned potential relaxed over 100 starts in a cell, in its voids and its bonds, and at each charge r²SCAN relaxed the lowest few and some others. The guest replaces no atom, so a slow reaction with the film could end lower. A charge has values only if r²SCAN leaves no loose electron, hole or spin in the film in at least half of the cells, though the film's own bonds may take up or give a pair of electrons. A level under 0 or over the gap lies in a band. Two of the film's atoms count as bonded up to 0.33 Å over their covalent radii's sum, unless both are Si, Ge, B or P and they share two or more N, O or C neighbours. A bond is listed as broken or made only if their distance also changes by over 0.5 Å, and a metal's contacts with metals, Si or Ge aren't listed.", "stablest_charge_at_mid-gap": {"r²SCAN": "0", "r²SCAN+rVV10": "0", "PBEsol": "0", "HSE06": "0", "DD-PBE0": "0"}, "its_mean_energy_of_solution_eV": {"from_its_crystal": {"r²SCAN": 1.41, "r²SCAN+rVV10": 1.37, "PBEsol": 1.56}, "from_the_free_atom": {"r²SCAN": -0.06, "r²SCAN+rVV10": -0.31, "PBEsol": -0.02, "HSE06": 0.15, "DD-PBE0": 0.16}}, "mean_charge_levels_over_the_valence_edge_eV": {"r²SCAN": {"+2/+1": 2.36, "+1/0": 2.51}, "r²SCAN+rVV10": {"+2/+1": 2.36, "+1/0": 2.51}, "PBEsol": {"+2/0": 2.11}, "HSE06": {"+2/+1": 3.24, "+1/0": 3.27}, "DD-PBE0": {"+2/+1": 5.35, "+1/0": 5.43}}, "methods_agree_on": {"the_stablest_charge": true, "the_sign_from_its_crystal": true, "the_sign_from_the_free_atom": false}, "by_charge": {"0": {"mean_from_its_crystal_eV": {"r²SCAN": 1.41, "r²SCAN+rVV10": 1.37, "PBEsol": 1.56}, "mean_from_the_free_atom_eV": {"r²SCAN": -0.06, "r²SCAN+rVV10": -0.31, "PBEsol": -0.02, "HSE06": 0.15, "DD-PBE0": 0.16}, "r²SCAN_lowest_sites": {"cell 1": {"from_its_crystal_eV": 1.38, "film's_bonds_changed": "none", "neighbours_Å": "none (the nearest is F at 3.06)", "guest's_Bader_charge_e": 0.11, "cell's_moment_μB": 0, "highest_filled_level": {"over_the_film's_valence_edge_eV": 2.73, "share_on_the_guest": 0.81}, "atoms_within_3.6_Å_of_the_guest_xyz": "F -0.74 2.58 -1.47; O -3.08 0.02 1.31; O -1.71 -2.16 1.92; O 2.55 1.19 -1.86; O -1.26 -2.99 -1.07; O 3.39 -0.95 -0.58"}, "cell 2": {"from_its_crystal_eV": 1.43, "film's_bonds_changed": "none", "neighbours_Å": "none (the nearest is F at 3.10)", "guest's_Bader_charge_e": 0.1, "cell's_moment_μB": 0, "highest_filled_level": {"over_the_film's_valence_edge_eV": 2.81, "share_on_the_guest": 0.81}, "atoms_within_3.6_Å_of_the_guest_xyz": "F 1.54 -2.25 1.46; O -0.92 -2.39 -1.99; O -0.23 3.18 0.63; O -2.22 -0.21 -2.61; O -2.04 1.87 2.07"}, "cell 3": {"from_its_crystal_eV": 1.42, "film's_bonds_changed": "none", "neighbours_Å": "none (the nearest is O at 3.24)", "guest's_Bader_charge_e": 0.09, "cell's_moment_μB": 0, "highest_filled_level": {"over_the_film's_valence_edge_eV": 2.67, "share_on_the_guest": 0.82}, "atoms_within_3.6_Å_of_the_guest_xyz": "O -2.29 -1.60 1.65; O 1.89 2.48 0.99; O 1.97 -2.10 -1.72; F -0.10 -2.95 1.75; F -1.56 2.42 -1.95; O 0.05 -1.26 -3.26"}}}, "+1": {"mean_from_its_crystal_eV": {"r²SCAN": 2.19, "r²SCAN+rVV10": 2.08, "PBEsol": 2.41}, "mean_from_the_free_atom_eV": {"r²SCAN": 0.71, "r²SCAN+rVV10": 0.4, "PBEsol": 0.82, "HSE06": 0.72, "DD-PBE0": 0.17}, "r²SCAN_lowest_sites": {"cell 1": {"from_its_crystal_eV": 2.16, "charge_correction_in_that_eV": 0.45, "film's_bonds_changed": "none", "neighbours_Å": "O 2.15, F 2.20, F 2.24", "guest's_Bader_charge_e": 0.87, "cell's_moment_μB": 1.0, "guest's_Hirshfeld_moment_μB": 0.76, "highest_filled_level": {"over_the_film's_valence_edge_eV": 1.11, "share_on_the_guest": 0.74}, "lowest_empty_level": {"over_the_film's_valence_edge_eV": 2.92, "share_on_the_guest": 0.68}, "atoms_within_3.6_Å_of_the_guest_xyz": "O 2.02 0.60 -0.45; F -0.49 -0.41 -2.11; F -1.06 1.97 -0.10; Si 3.15 0.07 0.69; O 0.92 2.15 -2.27; Si 2.33 1.56 -1.79; O 2.94 -1.52 0.79"}, "cell 2": {"from_its_crystal_eV": 2.12, "charge_correction_in_that_eV": 0.43, "film's_bonds_changed": "none", "neighbours_Å": "O 2.21, O 2.23", "guest's_Bader_charge_e": 0.85, "cell's_moment_μB": 1.0, "guest's_Hirshfeld_moment_μB": 0.67, "highest_filled_level": {"over_the_film's_valence_edge_eV": 1.86, "share_on_the_guest": 0.65}, "lowest_empty_level": {"over_the_film's_valence_edge_eV": 3.42, "share_on_the_guest": 0.62}, "atoms_within_3.6_Å_of_the_guest_xyz": "O -1.17 -1.58 1.01; O 1.82 0.41 1.22; F 1.52 -1.65 -1.11; O -2.49 0.06 -0.37; F -0.04 0.27 2.89; Si -2.72 -1.18 0.63; Si 1.53 0.48 2.85; O 2.84 1.24 -1.09; Si 3.21 0.67 0.36; O -1.81 1.37 -2.48; Si 1.60 -1.57 -2.71; Si -0.72 -2.88 1.93; Si -3.08 0.92 -1.61"}, "cell 3": {"from_its_crystal_eV": 2.28, "charge_correction_in_that_eV": 0.44, "film's_bonds_changed": "none", "neighbours_Å": "O 2.19, O 2.26", "guest's_Bader_charge_e": 0.82, "cell's_moment_μB": 1.0, "guest's_Hirshfeld_moment_μB": 0.66, "highest_filled_level": {"over_the_film's_valence_edge_eV": 1.44, "share_on_the_guest": 0.65}, "lowest_empty_level": {"over_the_film's_valence_edge_eV": 3.0, "share_on_the_guest": 0.62}, "atoms_within_3.6_Å_of_the_guest_xyz": "O 1.13 1.63 -0.93; O 0.76 -0.51 2.07; O -1.48 1.53 1.55; O 1.34 -0.47 -2.26; O 2.97 0.23 0.88; Si 2.11 0.94 -2.09; O -3.10 -0.53 0.89; Si -2.52 0.37 2.09; Si 2.39 -0.31 2.27; Si 1.01 3.15 -0.28; Si -0.26 -1.37 3.09; O -0.55 3.38 -0.02; O -1.66 -0.58 3.07"}}}, "+2": {"mean_from_its_crystal_eV": {"r²SCAN": 3.12, "r²SCAN+rVV10": 2.95, "PBEsol": 3.21}, "mean_from_the_free_atom_eV": {"r²SCAN": 1.64, "r²SCAN+rVV10": 1.26, "PBEsol": 1.63, "HSE06": 1.32, "DD-PBE0": 0.25}, "r²SCAN_lowest_sites": {"cell 1": {"from_its_crystal_eV": 2.97, "charge_correction_in_that_eV": 1.68, "film's_bonds_changed": "none", "neighbours_Å": "O 1.93, O 2.01, O 2.04, F 2.04", "guest's_Bader_charge_e": 1.47, "cell's_moment_μB": 0, "lowest_empty_level": {"over_the_film's_valence_edge_eV": 2.97, "share_on_the_guest": 0.46}, "atoms_within_3.6_Å_of_the_guest_xyz": "O -1.28 1.28 -0.65; O 1.04 -1.65 -0.49; O -0.99 -1.54 0.89; F 1.12 0.47 1.64; Si -0.05 -2.75 0.22; O -1.46 -0.63 -2.37; Si -1.93 0.91 -2.18; Si -1.94 2.47 0.41; Si -2.01 -1.52 2.21; Si 2.71 -1.90 -0.76; O -0.64 3.20 0.96; O -2.67 1.63 1.56; F -1.24 -0.63 3.25"}, "cell 2": {"from_its_crystal_eV": 3.25, "charge_correction_in_that_eV": 1.83, "film's_bonds_changed": "none", "neighbours_Å": "O 1.95, O 1.96, O 1.98, F 2.13", "guest's_Bader_charge_e": 1.44, "cell's_moment_μB": 0, "lowest_empty_level": {"over_the_film's_valence_edge_eV": 3.12, "share_on_the_guest": 0.46}, "atoms_within_3.6_Å_of_the_guest_xyz": "O 0.37 0.77 -1.76; O -1.23 0.74 1.34; O 0.63 -1.71 0.77; F -1.44 -1.21 -1.01; O 1.73 -1.33 -1.48; O -1.78 1.82 -0.96; Si -2.44 1.59 0.48; Si 1.20 -0.38 -2.67; Si 1.55 -2.51 -0.41; Si -0.78 1.95 -2.22; Si -0.43 -2.41 1.89; Si -1.34 0.20 2.95; O -0.68 -1.26 2.99; O -1.79 -2.66 1.06; Si -2.33 -2.48 -0.45"}, "cell 3": {"from_its_crystal_eV": 3.12, "charge_correction_in_that_eV": 1.72, "film's_bonds_changed": "none", "neighbours_Å": "O 2.00, O 2.02, O 2.06, O 2.18, O 2.27", "guest's_Bader_charge_e": 1.42, "cell's_moment_μB": 0, "lowest_empty_level": {"over_the_film's_valence_edge_eV": 3.5, "share_on_the_guest": 0.33}, "atoms_within_3.6_Å_of_the_guest_xyz": "O -0.94 -1.16 1.33; O 1.65 0.85 0.78; O -1.29 1.27 -0.98; O 1.75 -1.16 -0.61; O -0.01 -0.41 -2.23; O -1.68 1.28 1.49; Si 2.83 -0.16 0.14; Si -0.98 0.88 -2.58; Si 1.41 -1.24 -2.24; Si -1.84 -0.11 2.33; Si -2.50 1.64 0.11; Si -1.09 -2.84 1.17; Si 1.77 2.05 1.96; O -1.55 -3.09 -0.33"}}}}, "doubts": ["Some of these results are doubtful; see the notes after them."], "notes_on_the_results": {"doubts": ["No lower charge than the stablest was tried."]}, "run_times": ["the guest's starting places, by geometry alone, 3 runs: 15 to 16 s each on 4 vCPUs (AMD EPYC).", "relaxations with a learned potential, and not DFT, 18 runs (113 atoms): 5 to 28 s each on one shared H100.", "relaxations at each charge, in r²SCAN at the searches' cutoff, in our DFT code, 3 runs (113 atoms): 1,049 to 1,825 s each on 8 vCPUs (AMD EPYC).", "single points in r²SCAN, then r²SCAN+rVV10, then PBEsol, with the search for lower states, in our DFT code, 12 runs (112 to 113 atoms): 59 to 204 s each on 8 vCPUs (AMD EPYC).", "single points in HSE06, then DD-PBE0, with the search for lower states, in our DFT code, 9 runs (112 to 113 atoms): 13 to 24 s each on one H200.", "relaxations of the film with the guest taken out, in r²SCAN at the searches' cutoff, in our DFT code, 3 runs (112 atoms): 116 to 328 s each on 4 vCPUs (AMD EPYC, Intel Xeon).", "single points in HSE06, then DD-PBE0, with the search for lower states, in our DFT code, 3 runs (113 atoms): 122 to 656 s each on 16 vCPUs (AMD EPYC, Intel Xeon, Intel Xeon 6975P-C).", "the free atom in r²SCAN, in our DFT code (1 atoms): 19 s on 8 vCPUs (AMD EPYC).", "the free atom in r²SCAN+rVV10, in our DFT code (1 atoms): 18 s on 8 vCPUs (AMD EPYC).", "the free atom in PBEsol, in our DFT code (1 atoms): 8 s on 8 vCPUs (AMD EPYC).", "the free atom in HSE06, in our DFT code (1 atoms): 29 s on 8 vCPUs (AMD EPYC).", "the free atom in DD-PBE0, in our DFT code (1 atoms): 33 s on 8 vCPUs (AMD EPYC).", "the guest's own crystal, relaxed in r²SCAN, in our DFT code (2 atoms): 11 s on 8 vCPUs (AMD EPYC).", "the guest's own crystal, relaxed in r²SCAN+rVV10, in our DFT code (2 atoms): 12 s on 8 vCPUs (AMD EPYC).", "the guest's own crystal, relaxed in PBEsol, in our DFT code (2 atoms): 8 s on 8 vCPUs (AMD EPYC)."]}